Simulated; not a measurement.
{"formula": "MgGe2Te3", "space_group": "Immm", "property": "dielectric response", "method": {"name": "r²SCAN perturbation theory for the field, and r²SCAN+rVV10 finite displacements for the vibrations, at 0 K", "program": "dft", "known_error": "In our tests against measurements, in r²SCAN, electronic permittivities of main-group and closed-shell compounds were typically 4% too high (65 crystals)."}, "notes": ["The indices and the reflectance, at normal incidence, hold well below the gap and above the vibrations, and the polarisability is by Clausius and Mossotti's relation. A single permittivity is a mean over directions, and the single index and the reflectance follow from the mean electronic permittivity. The principal indices are listed lowest first, and the birefringence is their spread.", "Tensors have x along a and y in the plane of a and b, and a Born tensor is that of the atom at its site's listed position, with a row for each direction of the field. An element's sites are numbered in the structure's order.", "The listed frequencies are harmonic, at Γ and transverse, with each degenerate set given once, and a negative one is imaginary. Stability away from Γ wasn't calculated.", "The values leave out spin–orbit coupling."], "caution": "Some of these results are doubtful; see the notes after them.", "structure": {"cell": {"a": 4.228, "b": 5.926, "c": 12.592}, "sites": [["Mg", "2a", 0, 0, 0], ["Ge", "4i", 0, 0, 0.3343], ["Te", "2d", 0.5, 0, 0.5], ["Te", "4j", 0.5, 0, 0.1662]], "relaxed_in": "r²SCAN+rVV10", "starting_structure": "a calculated one from the Alexandria database"}, "values": {"static_permittivity": null, "electronic_permittivity": 35.3, "ionic_permittivity": null, "refractive_index": 5.94, "principal_refractive_indices": [4.949, 5.575, 7.086], "birefringence": 2.137, "reflectance_below_the_gap": 0.507, "electronic_polarisability_Å3_per_formula_unit": 34.6, "static_permittivity_tensor": null, "electronic_permittivity_tensor": [[31.1, 0, 0], [0, 50.2, 0], [0, 0, 24.5]], "born_charges_e": [{"site": "Mg", "mean": 3.71, "tensor": [[3.76, 0, 0], [0, 2.71, 0], [0, 0, 4.64]]}, {"site": "Ge", "mean": 7.27, "tensor": [[7.22, 0, 0], [0, 9.34, 0], [0, 0, 5.23]]}, {"site": "Te1", "mean": -5.23, "tensor": [[-7.42, 0, 0], [0, -2.52, 0], [0, 0, -5.75]]}, {"site": "Te2", "mean": -6.5, "tensor": [[-5.39, 0, 0], [0, -9.44, 0], [0, 0, -4.68]]}], "infrared_active_frequencies_cm-1": [-84, -59, 49, 75, 96, 106, 168, 177, 191], "permittivity_that_each_adds": null, "other_optical_frequencies_cm-1": [42, 74, 82, 94, 106, 132], "highest_polar_longitudinal_frequency_cm-1": 214}, "ground_state": {"method": "r²SCAN+rVV10", "program": "dft", "energy_above_hull_meV_per_atom": 61, "magnetic_order": "none"}, "notes_on_the_results": {"notes": ["The least direct gap is only 0.72 eV in r²SCAN+rVV10, whose gaps are usually too narrow, so the electronic permittivity and the figures that grow with it may be too large. In our tests r²SCAN's ε∞ was 7% above measurement in GaAs, but 29% in Cu₂O, whose band edge has d states.", "The static permittivity is too unsure to count as a result. A vibration at Γ is imaginary, at 84i cm⁻¹, so in r²SCAN+rVV10 the crystal would distort, unless zero-point motion or heat holds it. The ions' response holds only at a minimum. Moving the atoms along the vibration at 84i cm⁻¹ would lower the space group to Imm2. From the electrons and the real vibrations alone, the static permittivity would be 36.1 along a, 52.9 along b and 284 along c, with a mean of 124. That leaves out a polar vibration that came out imaginary or at zero, so a real crystal's value may be far higher for a field along that vibration's dipole.", "The lowest optical vibration's kinetic energy is 65% Ge and 35% Te, and the highest one's 83% Mg and 12% Ge.", "By site, the lowest vibration's kinetic energy is 65% Ge and 35% Te2.", "With so narrow a gap the electronic permittivity can be far off.", "The structure's symmetry forbids piezoelectricity.", "The remaining notes are on the crystal's structure and ground state.", "In r²SCAN+rVV10, a gap as narrow as this crystal's is often half the real one, or less."]}, "run_times": {"this_property": ["r²SCAN+rVV10 finite-difference Γ-point phonons with their ground state (6 atoms, 243 k-points): 71 s on 16 vCPUs (Intel Xeon).", "r²SCAN DFPT permittivity and Born charges with their ground state (6 atoms, 243 k-points, 1,125-point k-mesh for the density and further k-points of its own for the field's response): 6.1 min on 16 vCPUs (Intel Xeon).", "Together these used 2.0 vCPU-hours."]}}